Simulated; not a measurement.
{"formula": "CrAu4", "space_group": "I4/m", "property": "magnetocrystalline anisotropy and orbital moments", "method": {"name": "r²SCAN with spin–orbit coupling, in the projected form, by second variation, summed by tetrahedra", "program": "dft", "known_error": "On 20 ferromagnetic metals in our tests, given their measured structures and orders, it had the measured easy direction for 16 and the anisotropy constant within a factor of two for 10, but another order can reverse its sign. r²SCAN has no unique form for spins that can tilt. On 60 random magnets with small cells, in the DFT code but with smearing, older PAW data and coarser k-meshes, the spin–orbit part in its multicollinear form, which we trust less, differed from the projected form's by a median of 21%, and had the other sign for 6. In the projected form, second variation came within 10% of self-consistent runs for 56 of the 58 of those that had both."}, "notes": ["With so heavy an element, second variation can be a third off a self-consistent result.", "The anisotropy is for 0 K, and includes the dipolar energy. We haven't tested the orbital moments against measurements.", "The remaining notes are on the crystal's structure and ground state.", "r²SCAN can give a metal moments that are too large, or that the real one lacks, and can choose the wrong order."], "values": {"anisotropy_constant_MJ_per_m3": -0.45, "anisotropy_energy_meV_per_magnetic_atom": -0.24, "easy_plane_at_right_angles_to": "c", "direction_is_clear_of_the_k_point_error": true, "orbital_moments_μB": {"spins along c": {"Cr": -0.025, "Au": 0.012}, "spins along a": {"Cr": -0.021, "Au": 0.006}}}, "structure": {"cell": {"a": 6.432, "c": 4.124}, "sites": [["Cr", "2a", 0, 0, 0], ["Au", "8h", 0.203, 0.397, 0]], "relaxed_in": "r²SCAN", "starting_structure": "a calculated one from the Materials Project"}, "ground_state": {"method": "r²SCAN", "program": "dft", "energy_above_hull_meV_per_atom": 0, "magnetic_order": "antiferromagnetic"}, "notes_on_the_results": {"notes": ["In the calculated order, spins are parallel out to 4.12 Å, and opposed in all of the Cr–Cr pairs at 4.99 Å and in none at 6.43 Å. The real crystal's pattern can be another.", "Spin–orbit coupling is added to the collinear state by second variation. In r²SCAN the spin moments within atomic spheres are Cr ±3.78 μB.", "The spins lie in the plane at right angles to c. Along c they cost 0.242 meV per magnetic atom more, so K = −0.45 MJ/m³, to within about 0.04 from the k-points and how they are summed.", "In meV per magnetic atom, the energy along a less that along c is made of −0.273 from spin–orbit coupling in second variation with smearing, −0.010 from removing the smearing and +0.041 from the dipolar fields between the atoms (without a sample's shape). Half the change in each element's spin–orbit energy is Cr +0.091, Au −0.332. That splits what two elements cause together equally between them, and would add up to the first part if second order were exact.", "Orbital moments are means over a site's atoms, projected on orthogonalised (Löwdin) atomic orbitals, in second variation, and positive where parallel to the atom's spin.", "The dipolar part is summed over the spin density of the run without spin–orbit coupling. It leaves out each atom's field on itself, taking an atom to be all the points that lie nearest to it. With touching spheres as the atoms, it would be +0.040 meV per magnetic atom, in place of +0.041.", "In its projected form, r²SCAN sees the spin density only along the direction that is being tested, so a tilt of the spins away from that direction has no exchange field.", "The finest k-mesh has 5,832 points. The directions' energies are summed on it by tetrahedra, which have no smearing but converge more slowly with the k-mesh. The density, the spin and orbital moments and the elements' shares have a Gaussian smearing of 0.1 eV. The PAW data and the cutoff, of 528 eV, are the defaults of the DFT code."]}, "run_times": {"this_property": ["r²SCAN single point (10 atoms, 216 k-points, spin-polarised): 19 s on 4 vCPUs (Intel Xeon).", "NumPy and SciPy, dipolar sum over the spin density: 6 s on 4 vCPUs (Intel Xeon).", "r²SCAN single point with force-theorem magnetic anisotropy, continued from the converged state, 2 runs (10 atoms, 216 k-points, spin-polarised): 5.8 min (1,728-point k-mesh for the non-self-consistent bands) and 14 min (5,832-point k-mesh for the non-self-consistent bands) on 4 vCPUs (Intel Xeon).", "Together these used 82 vCPU-minutes."]}}